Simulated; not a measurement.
{"formula": "ZrF4", "space_group": "Ccce", "property": "Bader charges", "method": {"name": "r²SCAN+rVV10, with Bader's analysis of the density", "program": "our DFT code", "known_error": "In our tests on over 100 crystals, our DFT code's and VASP's mean charges of an element differed by 0.01 e in the median, and by about 0.3 e at most, in perchlorates, where our DFT code's match a calculation with all the electrons."}, "notes": ["A Bader charge is not an oxidation state: in a salt it's usually smaller, and in an alloy it also counts how the atoms share the space.", "Our own script averages the atoms' charges, and gives any maximum of the density on a bond between two like atoms of a non-metal or metalloid to those atoms.", "The remaining notes are on the crystal's structure and ground state.", "The gap of a halide in r²SCAN+rVV10 is typically 25 to 35% too narrow, by our tests."], "caution": "The crystal's structure or ground state is in some doubt; see the notes after the results.", "values": {"mean_charges_e": {"Zr": 2.91, "F": -0.73}, "mean_basin_volumes_Å3": {"Zr": 9.5, "F": 12.6}}, "structure": {"origin_choice": 2, "cell": {"a": 4.972, "b": 9.733, "c": 4.953}, "sites": [["Zr", "4a", 0, 0.25, 0.25], ["F", "16i", 0.1815, 0.1382, 0.5659]], "relaxed_in": "r²SCAN+rVV10", "starting_structure": "a calculated one from the Open Quantum Materials Database"}, "ground_state": {"method": "r²SCAN+rVV10", "program": "our DFT code", "energy_above_hull_meV_per_atom": 78, "magnetic_order": "none"}, "notes_on_the_results": {"notes": ["The remaining notes are on the crystal's structure and ground state.", "The crystal's relaxation moved far from the starting structure.", "The crystal's relaxation began in space group P2/c with 10 atoms in the primitive cell, and ended within 0.03 Å of the higher symmetry of space group Ccce.", "The crystal lies 78 meV per atom above another structure of this formula, a measured one (COD 2019609) in space group P2_1/c."]}, "run_times": {"this_property": ["Our DFT code, r²SCAN+rVV10 single point with Bader charges (10 atoms, 300 k-points): 29 s on 4 vCPUs (Intel Xeon)."]}}